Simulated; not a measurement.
{"title": "SiF₄ leaving (*O)SiF₃, with a neighbour's F, on α-cristobalite SiO₂(101) with 4.9 F per nm² (after 2 HF)", "sort": "elimination of a saturated product", "process": "chemical etching, by neutral molecules or atoms in a vacuum, with no ions, light or solvent", "equation": "(*O)SiF₃ + *Si–F → *O–*Si + SiF₄(g)", "notation": "A star marks an atom that is bound to the rest of the solid, a dot a dangling bond, and (g) one molecule or atom in the gas.", "surface": "α-cristobalite SiO₂(101) with 4.9 F per nm². The surface had already been through (*O)₃SiF + HF(g) → (*O)₂SiF₂ + *OH. Then came (*O)₂SiF₂ + HF(g) → (*O)SiF₃ + *OH. Each earlier step gave the lowest such product that a search found, whatever its barrier.", "series": [{"series": "A surface atom takes a neighbour's end group (the atom's end groups: F₃; the atom's bonds to the solid: 1; the earlier steps: 2 × HF; the group that moves: F)", "what_changes": "the surface and its site", "here": "α-cristobalite SiO₂(101) with 4.9 F per nm²; site 1; (*O)SiF₃"}], "method": {"slab": "The slab was cut from the bulk crystal, with two sheets of tetrahedra. Its lowest layers are held at the bulk's places, and their cut bonds are capped with H. Its top was annealed with the learned potential PET-MAD-S 1.6, and r²SCAN+rVV10 then chose among several forms. For this record DFT relaxed all but the 40 held atoms of the slab's 108 (Si₃₂H₁₀O₅₆F₁₀), in a periodic cell of 12.86 by 12.86 Å at 99° (1.63 nm²) that is 25 Å high.", "dft": "Plane-wave PAW DFT, with a cutoff of 570 eV (around which the plane waves fade out), the Γ point alone, Gaussian smearing of 0.01 eV and a dipole correction. Each gas is one molecule in a box, at the same cutoff. Structures were converged on r²SCAN+rVV10's own forces, to 0.03 eV/Å unless a doubt says otherwise, by our optimiser, in which a learned potential only chooses the next point. Each energy is then a single point with a search for lower electronic states, magnetic ones included. The values in HSE06-D3(BJ), rev-vdW-DF2, RPBE and ωB97M-V are such single points on r²SCAN+rVV10's structures, and not those methods' own minima or saddles. RPBE has no dispersion term, so can put a state that dispersion binds, as it does a large adsorbed molecule, far too high.", "search": "Paths were searched with the potential PET-MAD (PET-MAD-S 1.6, learned from r²SCAN without spin), with D3(BJ) added. From 1 choice of reacting atoms it relaxed 112 poses with the bonds half made, tried to climb from 16 of them to saddles, and drove the bonds from 10 other starts, and found 25 paths, repeats included. 4 of the lowest paths were then tried in DFT. The record gives the lowest, preferring those without side reactions. Each saddle has a negative curvature in DFT, and was followed down on both sides. A lower path, or another reaction altogether, may exist. Beside those counts, a second search from 31 new starts, with another learned potential, offered DFT one further path. The lowest product was also sought by a second search, from new starts.", "clusters": "A value “on a cluster” is the slab's in ωB97M-V, plus the named method's less ωB97M-V's on H4F4O6Si3, which is cut from each structure around the reacting atoms, with H on its 4 cut bonds. A gas is its own cluster. Those runs are the DFT code's, all-electron and scalar-relativistic, with the functionals in x2c-TZVPPall with added diffuse functions, and with no counterpoise correction. CCSD(T) is on restricted Hartree–Fock orbitals, with a frozen core and frozen natural orbitals, in x2c-TZVPPall, and MP2 adds the step to x2c-QZVPPall with diffuse functions, without extrapolating. Whatever the cluster leaves out, such as most of a molecule's binding by dispersion, stays the hybrid's. As a test of the cut, the change from r²SCAN+rVV10 to ωB97M-V in the barrier differs by 0.04 eV between cluster and slab, or 1% of that value.", "zero_point_terms": "They are harmonic, from the vibrations of 11 atoms at and around the reacting bonds, with all the others held."}, "known_errors": ["Against seven measured activation energies of eliminations from silanes, halodisilanes and germanes in the gas, r²SCAN+rVV10 with zero-point terms was off by 0.18 eV on average (8%), and missed our mark on the changes between like reactions (0.28 eV off, or about 100% of their mean size). On those molecules ωB97M-V (7%) and CCSD(T) (5%) met our marks. Taking SiF₂, SiCl₂, GeCl₂ or GeBr₂ out of a whole dimer on a perfect (100) terrace needed about twice the energy that their measured desorption temperatures imply (2.1 eV or 93% more, for an assumed prefactor of 10¹⁴ per second), which missed our mark, so a real face probably loses them by another route.", "In a random 44 steps with a whole barrier, a harder search from another seed moved that by a mean 0.04 eV (3%), and lowered no highest saddle by over 0.05 eV, but in two it found only a barrier 0.3 or 0.5 eV (5 or 48%) higher. Of eight with a partial or stray path, it lowered one by 1.05 eV (75% of those barriers' mean). Of 11 with no barrier, it gave a saddle in one. ", "Energies are electronic ones, extrapolated to no smearing, with no zero-point, thermal or entropy terms and no spin–orbit coupling. They hold for this slab and coverage, and the slab's size wasn't varied for this case.", "A surface that earlier steps prepared may not be in its lowest form. "], "doubts": ["Some of these results are doubtful; see the notes after them."], "reacting_bonds": {"mechanism_searched": "The reacting Si atom takes F from a nearby atom, and leaves. The two atoms that lose a bond are free to join.", "site_and_mechanism": "from a nearby atom", "bonds_to_form": ["Si81–F100"], "bonds_to_break": ["Si76–F100", "Si81–O85"], "pairs_that_the_search_drew_together": ["Si76–O85"]}, "outcome": "One saddle was found on the path.", "values": [{"quantity": "barrier", "definition": "The energy of the saddle less that of the surface before the step. The path itself starts 0.06 eV above the latter, and no barrier between those two was calculated.", "eV": {"r²SCAN+rVV10": 3.03, "CCSD(T) on a cluster": 3.18, "HSE06-D3(BJ)": 3.03, "rev-vdW-DF2": 2.95, "RPBE": 3.19, "ωB97M-V": 3.01}, "agreement": "The slab's 4 methods with dispersion span 0.08 eV, or 3% of r²SCAN+rVV10's value.", "zero_point_term_to_add_eV": {"r²SCAN+rVV10": -0.02}}, {"quantity": "reverse barrier", "definition": "The energy of the saddle less that of the path's end.", "eV": {"r²SCAN+rVV10": 0.36, "CCSD(T) on a cluster": 0.49, "HSE06-D3(BJ)": 0.42, "rev-vdW-DF2": 0.41, "RPBE": 0.71, "ωB97M-V": 0.39}, "agreement": "The slab's 4 methods with dispersion span 0.06 eV, or 17% of r²SCAN+rVV10's value.", "zero_point_term_to_add_eV": {"r²SCAN+rVV10": 0.0}}, {"quantity": "reaction energy", "definition": "The energy of the products apart less that of the surface before the step. It's negative where the step releases energy. The surface after is the lowest of 4 relaxed forms.", "eV": {"r²SCAN+rVV10": 3.01, "CCSD(T) on a cluster": 2.99, "HSE06-D3(BJ)": 2.9, "rev-vdW-DF2": 2.77, "RPBE": 2.34, "ωB97M-V": 2.94}, "agreement": "The slab's 4 methods with dispersion agree on the sign, and span 0.24 eV, or 8% of r²SCAN+rVV10's value. RPBE, without dispersion, has the same sign as r²SCAN+rVV10.", "zero_point_term_to_add_eV": {"r²SCAN+rVV10": -0.04}}, {"quantity": "reaction energy before anything leaves", "definition": "The energy of the path's end less that of the surface before the step.", "eV": {"r²SCAN+rVV10": 2.67, "CCSD(T) on a cluster": 2.69, "HSE06-D3(BJ)": 2.61, "rev-vdW-DF2": 2.54, "RPBE": 2.47, "ωB97M-V": 2.62}, "agreement": "The slab's 4 methods with dispersion agree on the sign, and span 0.13 eV, or 5% of r²SCAN+rVV10's value. RPBE, without dispersion, has the same sign as r²SCAN+rVV10.", "zero_point_term_to_add_eV": {"r²SCAN+rVV10": -0.02}}, {"quantity": "desorption energy of what leaves", "definition": "The energy of the products apart less that of the path's end. It includes the surface's relaxation afterwards, and no barrier to it was searched for.", "eV": {"r²SCAN+rVV10": 0.33, "CCSD(T) on a cluster": 0.29, "HSE06-D3(BJ)": 0.29, "rev-vdW-DF2": 0.23, "RPBE": -0.13, "ωB97M-V": 0.32}, "agreement": "The slab's 4 methods with dispersion agree on the sign, and span 0.10 eV, or 30% of r²SCAN+rVV10's value. RPBE, without dispersion, has the opposite sign to r²SCAN+rVV10.", "zero_point_term_to_add_eV": {"r²SCAN+rVV10": -0.02}}], "rate_constants": {"about": "log₁₀ of rates in s⁻¹ over one saddle at one site, by harmonic transition-state theory. Each takes its method's energies, and r²SCAN+rVV10's quantum vibrations of the atoms that the zero-point terms cover, with those under 50 cm⁻¹ raised to that. The spread is that of the methods with dispersion. It isn't the whole error, since tunnelling, other paths, anharmonic motion and the other atoms' entropy are left out. None is given where a barrier is too low for the theory, or from a molecule that the method binds by under 3kT. They haven't been checked against measurements, and aren't rates of growth or etching.", "tables": [{"of": "From the surface before the step over the saddle.", "rates": [{"celsius": 25, "log10_per_second": {"r²SCAN+rVV10": -39.0, "CCSD(T) on a cluster": -41.6, "HSE06-D3(BJ)": -39.0, "rev-vdW-DF2": -37.7, "RPBE": -41.6, "ωB97M-V": -38.6}, "spread_in_decades": 3.9}, {"celsius": 250, "log10_per_second": {"r²SCAN+rVV10": -17.2, "CCSD(T) on a cluster": -18.6, "HSE06-D3(BJ)": -17.1, "rev-vdW-DF2": -16.4, "RPBE": -18.6, "ωB97M-V": -16.9}, "spread_in_decades": 2.2}, {"celsius": 600, "log10_per_second": {"r²SCAN+rVV10": -5.5, "CCSD(T) on a cluster": -6.4, "HSE06-D3(BJ)": -5.5, "rev-vdW-DF2": -5.1, "RPBE": -6.4, "ωB97M-V": -5.4}, "spread_in_decades": 1.3}]}, {"of": "Backwards from the path's end over the saddle.", "rates": [{"celsius": 25, "log10_per_second": {"r²SCAN+rVV10": 5.4, "CCSD(T) on a cluster": 3.1, "HSE06-D3(BJ)": 4.4, "rev-vdW-DF2": 4.5, "RPBE": null, "ωB97M-V": 4.9}, "spread_in_decades": 2.3}, {"celsius": 250, "log10_per_second": {"r²SCAN+rVV10": 7.9, "CCSD(T) on a cluster": 6.6, "HSE06-D3(BJ)": 7.3, "rev-vdW-DF2": 7.4, "RPBE": null, "ωB97M-V": 7.6}, "spread_in_decades": 1.3}, {"celsius": 600, "log10_per_second": {"r²SCAN+rVV10": 9.3, "CCSD(T) on a cluster": 8.5, "HSE06-D3(BJ)": 8.9, "rev-vdW-DF2": null, "RPBE": null, "ωB97M-V": 9.1}}]}]}, "notes": ["A separate search over sites and conformers found no product of this equation alone that lies more than 0.05 eV below this path's."], "states": {"about": "All of these are r²SCAN+rVV10's, unless a key names another method. An atom's number is its place in the cell, and a bonded neighbour is any atom within about 1.3 times the sum of the covalent radii, which at a saddle can be a mere contact. Energies count from the surface before the step, with any arriving gas far away. An imaginary wavenumber is from DFT's curvature along a direction that the optimiser's model gave, so its size is a lower limit. A slab's gap and edges are those of the whole thin slab at its k-points, surface states and underside included, so they aren't the material's own. Where a molecule has no bound empty level, its LUMO is a state of its box. The dipole is the whole cell's, and is positive where its positive end is on top.", "in_order": [{"state": "the surface before the step", "is": "a minimum", "energy_eV": 0.0, "lengths_Å": {"Si81–F100": 4.07, "Si76–F100": 1.57, "Si81–O85": 1.6, "Si76–O85": 3.91}, "bonded_neighbours_Å": {"Si76": "F100 1.57, O52 1.60, O70 1.60, O65 1.61", "Si81": "F107 1.56, F101 1.57, F105 1.57, O85 1.60", "O85": "Si81 1.60, Si61 1.62", "F100": "Si76 1.57"}, "bader_charges_e": {"Si76": 3.37, "Si81": 3.39, "O85": -1.67, "F100": -0.86}, "gap_eV": {"r²SCAN+rVV10": 6.91, "HSE06-D3(BJ)": 8.1}, "band_edges_from_the_vacuum_eV": {"r²SCAN+rVV10": {"highest_filled": -9.17, "lowest_empty": -2.25}, "HSE06-D3(BJ)": {"highest_filled": -10.11, "lowest_empty": -2.0}}, "dipole_e_Å": -0.96, "angles_deg": {"Si81–O85–Si61": 142}}, {"state": "the path's start", "is": "a minimum", "energy_eV": 0.06, "lengths_Å": {"Si81–F100": 4.0, "Si76–F100": 1.57, "Si81–O85": 1.61, "Si76–O85": 3.91}}, {"state": "the saddle", "is": "a saddle", "energy_eV": 3.03, "lengths_Å": {"Si81–F100": 1.73, "Si76–F100": 1.98, "Si81–O85": 1.87, "Si76–O85": 1.78}, "angles_deg": {"Si76–F100–Si81": 106, "O85–Si81–F100": 75}, "imaginary_wavenumber_per_cm": 67, "bonded_neighbours_Å": {"Si76": "O70 1.59, O52 1.61, O65 1.68, O85 1.78, F100 1.98", "Si81": "F101 1.57, F107 1.58, F105 1.59, F100 1.73, O85 1.87", "O85": "Si61 1.69, Si76 1.78, Si81 1.87", "F100": "Si81 1.73, Si76 1.98"}, "bader_charges_e": {"Si76": 3.34, "Si81": 3.39, "O85": -1.68, "F100": -0.87}, "gap_eV": {"r²SCAN+rVV10": 6.67, "HSE06-D3(BJ)": 7.87}, "dipole_e_Å": -1.23}, {"state": "the path's end", "is": "a minimum", "energy_eV": 2.67, "lengths_Å": {"Si81–F100": 1.57, "Si76–F100": 2.91, "Si81–O85": 2.88, "Si76–O85": 1.67}, "bonded_neighbours_Å": {"Si76": "O70 1.59, O52 1.61, O65 1.65, O85 1.67", "Si81": "F105 1.56, F107 1.56, F101 1.56, F100 1.57", "O85": "Si61 1.67, Si76 1.67", "F100": "Si81 1.57"}, "bader_charges_e": {"Si76": 3.33, "Si81": 3.4, "O85": -1.65, "F100": -0.86}, "gap_eV": {"r²SCAN+rVV10": 6.68, "HSE06-D3(BJ)": 7.86}, "dipole_e_Å": -0.93}, {"state": "the surface after the step", "is": "a minimum", "lengths_Å": {"Si76–O85": 1.67}, "bonded_neighbours_Å": {"Si76": "O70 1.60, O52 1.61, O65 1.65, O85 1.67", "O85": "Si61 1.66, Si76 1.67"}, "bader_charges_e": {"Si76": 3.33, "O85": -1.65}, "gap_eV": {"r²SCAN+rVV10": 6.69, "HSE06-D3(BJ)": 7.86}, "band_edges_from_the_vacuum_eV": {"r²SCAN+rVV10": {"highest_filled": -9.11, "lowest_empty": -2.42}, "HSE06-D3(BJ)": {"highest_filled": -10.02, "lowest_empty": -2.16}}, "dipole_e_Å": -1.08}, {"state": "the leaving gas", "is": "a molecule of SiF₄", "lengths_Å": {"Si81–F100": 1.56}, "bonded_neighbours_Å": {"Si81": "F105 1.56, F107 1.56, F101 1.56, F100 1.56", "F100": "Si81 1.56"}, "bader_charges_e": {"Si81": 3.4, "F100": -0.85}, "homo_lumo_gap_eV": {"r²SCAN+rVV10": 10.51, "HSE06-D3(BJ)": 11.53}}]}, "structures": {"about": "Positions in Å of the reacting groups and the atoms that hold them, with the vacuum along +z. The minima and saddles are r²SCAN+rVV10's. The slab is periodic in its plane, so two bonded atoms may be printed a cell apart.", "the path's start": "O52 13.22 2.13 11.33; Si61 9.61 1.29 11.76; O65 11.08 0.65 11.73; O70 13.45 -0.33 12.23; Si76 12.56 1.00 12.27; Si81 8.91 -0.15 14.34; O85 8.73 0.50 12.87; F100 12.48 1.55 13.74; F101 10.37 -0.69 14.53; F105 7.89 -1.31 14.52; F107 8.64 0.94 15.42", "the saddle": "O52 13.58 2.42 12.23; Si61 10.36 1.71 11.26; O65 11.86 1.54 10.65; O70 13.46 -0.20 12.04; Si76 12.60 1.15 12.11; Si81 10.87 0.85 14.49; O85 10.92 0.86 12.62; F100 12.52 1.15 14.09; F101 10.63 -0.70 14.56; F105 9.51 1.68 14.35; F107 11.18 1.25 15.99", "the path's end": "O52 13.58 2.41 12.22; Si61 10.44 1.75 11.23; O65 11.90 1.59 10.45; O70 13.52 -0.15 11.96; Si76 12.63 1.16 11.87; Si81 11.26 0.57 15.41; O85 11.11 1.01 12.57; F100 12.67 0.74 14.75; F101 10.54 -0.70 14.85; F105 10.38 1.84 15.19; F107 11.48 0.38 16.94"}, "notes_on_the_results": {"doubts": ["Another proposed path, which might be lower, came to nothing in DFT. It reacted in another way first."]}, "run_times": ["search for the lowest product with the learned potential PET-MAD and D3(BJ), 3 runs (106 to 108 atoms): 204 to 467 s each on 16 vCPUs (AMD EPYC, Intel Xeon).", "r²SCAN+rVV10 relaxation, with the learned potential PET-MAD choosing the steps, 16 runs (103 to 108 atoms): 32 to 84 s each on 16 vCPUs (AMD EPYC).", "r²SCAN+rVV10 single point, with a search for lower electronic states, 20 runs (103 to 108 atoms): 35 to 583 s each on 16 vCPUs (AMD EPYC).", "r²SCAN+rVV10 relaxation of a molecule in the DFT code, with the learned potential PET-MAD choosing the steps, 3 runs (2 to 5 atoms): 11 to 33 s each on 8 vCPUs (AMD EPYC, Intel Xeon).", "r²SCAN+rVV10 single point of a molecule in the DFT code, with a search for lower electronic states, 3 runs (2 to 5 atoms): 17 to 20 s each on 8 vCPUs (AMD EPYC).", "relaxations with the learned potential PET-MAD and D3(BJ) (108 atoms): 297 s on 8 vCPUs (Intel Xeon).", "search for the step's paths with the learned potential PET-MAD and D3(BJ) (108 atoms): 4,047 s on 16 vCPUs (AMD EPYC).", "starts for a second search with the learned potential PET-MAD and D3(BJ) (108 atoms): 305 s on 8 vCPUs (Intel Xeon).", "searches for saddles and their ends with a learned potential, and not DFT (108 atoms): 127 s on one shared H100.", "single points on a second search's paths with the learned potential PET-MAD and D3(BJ) (108 atoms): 61 s on 4 vCPUs (AMD EPYC).", "r²SCAN+rVV10 search for saddles and their ends in the DFT code, with the learned potential PET-MAD choosing the steps (108 atoms): 1,770 s on 16 vCPUs (AMD EPYC).", "first guesses at the step's saddles with the learned potential PET-MAD and D3(BJ) (108 atoms): 420 s on 16 vCPUs (Intel Xeon).", "relaxations with a learned potential, and not DFT (103 atoms): 10 s on one shared H100.", "checks of the proposed structures with the learned potential PET-MAD and D3(BJ) (108 atoms): 42 s on 8 vCPUs (Intel Xeon).", "rev-vdW-DF2 single point of a molecule in the DFT code, with a search for lower electronic states (5 atoms): 17 s on 8 vCPUs (AMD EPYC).", "RPBE single point of a molecule in the DFT code, with a search for lower electronic states (5 atoms): 10 s on 8 vCPUs (AMD EPYC).", "HSE06-D3(BJ) single point of a molecule in the DFT code, with a search for lower electronic states (5 atoms): 16 s on 8 vCPUs (AMD EPYC).", "ωB97M-V single point of a molecule in the DFT code, with a search for lower electronic states (5 atoms): 40 s on 8 vCPUs (AMD EPYC).", "rev-vdW-DF2 single point, with a search for lower electronic states (108 atoms): 46 s on 16 vCPUs (AMD EPYC).", "RPBE single point, with a search for lower electronic states (108 atoms): 21 s on 16 vCPUs (AMD EPYC).", "HSE06-D3(BJ) single point, with a search for lower electronic states (108 atoms): 14 s on one H200.", "ωB97M-V single point, with a search for lower electronic states (108 atoms): 26 s on one H200.", "rev-vdW-DF2 single points on 3 structures in the DFT code, with a search for lower electronic states (108 atoms): 92 s on 16 vCPUs (AMD EPYC).", "RPBE single points on 3 structures in the DFT code, with a search for lower electronic states (108 atoms): 62 s on 16 vCPUs (AMD EPYC).", "HSE06-D3(BJ) single points on 3 structures in the DFT code, with a search for lower electronic states (108 atoms): 51 s on one H100.", "ωB97M-V single points on 3 structures in the DFT code, with a search for lower electronic states (108 atoms): 74 s on one H100.", "r²SCAN+rVV10 force constants by finite differences in the DFT code, 4 runs (103 to 108 atoms): 234 to 585 s each on 16 vCPUs (AMD EPYC).", "r²SCAN+rVV10 force constants by finite differences in the DFT code (5 atoms): 86 s on 8 vCPUs (AMD EPYC).", "single points of a molecule or a capped cluster in HSE06-D3(BJ), ωB97M-V, r²SCAN+rVV10, in a triple-zeta basis, in the DFT code, 5 runs (5 to 17 atoms): 4 to 35 s each on 8 vCPUs (AMD EPYC, Intel Xeon).", "CCSD(T) of a molecule or a capped cluster in a triple-zeta basis, with MP2 in a quadruple-zeta one, in the DFT code, 3 runs (17 atoms): 41 to 57 s each on 32 vCPUs (AMD EPYC).", "CCSD(T) of a molecule or a capped cluster in a triple-zeta basis, with MP2 in a quadruple-zeta one, in the DFT code (12 atoms): 34 s on 16 vCPUs (AMD EPYC).", "CCSD(T) of a molecule or a capped cluster in a triple-zeta basis, with MP2 in a quadruple-zeta one, in the DFT code (5 atoms): 11 s on 8 vCPUs (AMD EPYC)."]}